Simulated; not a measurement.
{"formula": "Pt2Ag6Au", "space_group": "C2/m", "property": "optical response and colour of a metal", "method": {"name": "r²SCAN", "program": "dft", "known_error": "In our tests on 21 metals, its reflectance near 633 nm missed the measured one by 4 percentage points in the median, but by 19 to 28 in copper, TiN and AuAl₂, and in an earlier test by 38 in VN."}, "notes": ["The spectrum is that of independent particles, without local fields or spin–orbit coupling. The free electrons' damping isn't calculated, but taken as 0.1 eV. The transitions between bands are smeared by 0.1 eV, and their lifetimes, which would smooth peaks and dips, are left out.", "A reflectance is a flat surface's at normal incidence, and the colour is that of its mirror reflection in daylight. They and ε are means over polarisations. The film is free-standing and has that mean ε, and the sunlight is AM1.5G. The sphere is far smaller than the wavelength, and a value for a range is a mean over photon energy.", "r²SCAN puts the filled d bands of Ag too high, so any transitions from them begin too low, in a true metal by some tenths of an eV.", "The lowest plasmon is taken as the first energy at which ε₁ rises through zero with an ε₂ under 2, or under 5 if that zero is sharp."], "values": {"unscreened_plasma_energy_of_free_electrons_eV": 6.2, "least_unscreened_plasma_energy_over_polarisations_eV": 5.99, "polarisation_of_plasmon_and_onset": "none, as they are those of the mean ε", "lowest_plasmon_eV": null, "interband_onset_eV": null, "reflectance_percent": {"450 nm": 53, "550 nm": 58, "633 nm": 64, "650 nm": 65}, "permittivity_at_633_nm": {"ε1": -8.9, "ε2": 13}, "interband_ε2": {"0.5 eV": 79, "0.75 eV": 38, "1 eV": 21, "1.25 eV": 15, "1.5 eV": 14, "2 eV": 12, "3 eV": 8.4, "5 eV": 4.4}, "plasmonic_quality_−ε1/ε2_at_633_nm": 0.7, "colour_CIELAB": {"L*": 81, "a*": 2, "b*": 6, "C*": 6}, "sunlight_absorbed_by_an_opaque_piece_percent": 30, "daylight_through_a_10_nm_film_percent": 34, "width_of_hyperbolic_range_eV": 0.0, "absorption_of_a_small_sphere_in_water_um2_per_um3": {"400 to 700 nm": 24, "700 to 1350 nm": 4.7}, "mean_interband_ε2_from_800_to_2500_nm": 29}, "structure": {"cell": {"a": 9.136, "b": 4.065, "c": 8.613, "beta": 109.68}, "sites": [["Pt", "4i", 0.3359, 0, 0.7789], ["Ag", "4i", 0.0021, 0, 0.6673], ["Ag", "4i", 0.3303, 0, 0.4437], ["Ag", "4i", 0.332, 0, 0.1123], ["Au", "2a", 0, 0, 0]], "relaxed_in": "r²SCAN", "starting_structure": "a calculated one from the Alexandria database"}, "ground_state": {"method": "r²SCAN", "program": "dft", "energy_above_hull_meV_per_atom": 37, "magnetic_order": "none"}, "notes_on_the_results": {"notes": ["The free electrons' plasma energy is 6.20 eV (6.4 at 47° from a, 6.2 at 27° from c and 6.0 along b). The mean ε₁ first rises through zero at 6.40 eV, but with an ε₂ of 3.3 that is too damped to count as a plasmon. With such a loss a zero counts only if its width is under a fifth of its energy, and this one's width is more than that energy. The mean ε has no plasmon up to 24 eV.", "The mean ε₂ of the transitions between bands is already over 1 at 0.3 eV, the lowest energy that is looked at, so no onset is given.", "At 633 nm, depending on the polarisation, the reflectance runs from 62 to 66%, a contrast of 4 points.", "The absorption of a small sphere of it in water has no strong, clear peak between 0.5 and 5 eV, but rises to 93 μm² per μm³ by 5 eV. The sphere's plasmon needs ε₁ near −3.5 and a small ε₂.", "From 6.28 eV to 6.67 eV, ε₁ is negative for one polarisation and positive for another. But to count as hyperbolic it has to be larger in size than ε₂ in both, and no such range is 0.05 eV wide. Within that stretch it comes nearest at 6.40 eV, where ε is −0.09 + 3.4i at 49° from c and 0.09 + 3.3i at 29° from a."]}, "run_times": {"this_property": ["r²SCAN single point with independent-particle optics (9 atoms, 480 k-points, 240-point k-mesh for the optics, 142 bands, k·p interpolation between the k-points): 56 s on 16 vCPUs (AMD EPYC)."]}}